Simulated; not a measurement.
{"formula": "HfW2", "space_group": "Fd-3m", "property": "Bader charges", "method": {"name": "r²SCAN, with Bader's analysis of the density", "program": "our DFT code", "known_error": "In our tests on over 100 crystals, our DFT code's and VASP's mean charges of an element differed by 0.01 e in the median, and by about 0.3 e at most, in perchlorates, where our DFT code's match a calculation with all the electrons."}, "notes": ["A Bader charge is not an oxidation state: in a salt it's usually smaller, and in an alloy it also counts how the atoms share the space.", "Our own script averages the atoms' charges, and gives any maximum of the density on a bond between two like atoms of a non-metal or metalloid to those atoms.", "Electrons between the atoms, as in an electride, count as an atom's unless the density has a maximum there.", "The values leave out spin–orbit coupling."], "caution": "The crystal's structure or ground state is in some doubt; see the notes after the results.", "values": {"mean_charges_e": {"Hf": 1.54, "W": -0.77}, "mean_basin_volumes_Å3": {"Hf": 14.3, "W": 20.2}}, "structure": {"origin_choice": 2, "cell": {"a": 7.587}, "sites": [["Hf", "8a", 0.125, 0.125, 0.125], ["W", "16d", 0.5, 0.5, 0.5]], "relaxed_in": "r²SCAN", "starting_structure": "a measured one from the Crystallography Open Database"}, "ground_state": {"method": "r²SCAN", "program": "our DFT code", "energy_above_hull_meV_per_atom": 0, "magnetic_order": "none"}, "notes_on_the_results": {"notes": ["The remaining notes are on the crystal's structure and ground state.", "Only estimates put some other structures of this formula higher, so one may still be lower. They rest partly on a stored DFT result in our DFT code's r²SCAN, and partly on a structure that a learned potential relaxed, and DFT didn't."]}, "run_times": {"this_property": ["Our DFT code, r²SCAN single point with Bader charges (6 atoms, 9×9×9 k-mesh): 8 s on 4 vCPUs (AMD EPYC)."]}}